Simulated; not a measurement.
{"formula": "Cd5Te4S", "space_group": "R3m", "property": "Seebeck coefficient against doping and temperature", "of": {"carriers": "holes"}, "method": {"name": "Boltzmann equation at a constant relaxation time, on r²SCAN's bands with spin–orbit coupling and without rVV10", "program": "The DFT code and BoltzTraP2 26.3.1", "known_error": "In our tests on 18 doped crystals with gaps under 1 eV in r²SCAN, it missed 76 measured coefficients by 24 μV/K in the median, and nine in ten by under 100. Our checks add no k-points between the lines that a note describes, so a value can occasionally be off by several times what they show, above all where many bands cross near an edge, as in a supercell."}, "notes": ["Each mass is that of one parabolic band with as many holes and the same conductivity or Seebeck coefficient. Those are of the holes alone, and count the undoped crystal's own among them.", "While one sign of carrier conducts, the coefficient depends on how the relaxation time changes with energy, and not on its length. The second set of values has scattering in proportion to the density of states, which in doped crystals missed measurements by more, nearly always falling short, and sometimes had the wrong sign.", "Doping only moves the Fermi level in the static crystal's bands, which is crude at 10²¹ per cm³. Phonon drag and polarons are left out, and whether the crystal can be so doped or so heated isn't calculated.", "The remaining notes are on the crystal's structure and ground state.", "Without spin–orbit coupling, a narrow gap in r²SCAN+rVV10 of a compound of Sb, Te, Hg or Tl can be too wide as well as too narrow.", "With spin–orbit coupling a gap in r²SCAN+rVV10 is usually too narrow, so it needn't be nearer the real one than the gap without."], "caution": "Some of these results are doubtful; see the notes after them.", "values": {"net_doping_per_cm3": [1e+18, 1e+19, 1e+20, 1e+21], "seebeck_coefficient_microvolt_per_K": {"300 K": [366, 175, 52, 30], "600 K": [437, 268, 124, 60], "900 K": [10, 327, 186, 88]}, "seebeck_coefficient_with_scattering_by_density_of_states_microvolt_per_K": {"300 K": [325, 139, -8, 4], "600 K": [275, 206, 36, 16], "900 K": [-271, 150, 82, 25]}, "seebeck_coefficient_by_axis_microvolt_per_K": {"a": {"300 K": [366, 175, 50, 31], "600 K": [443, 266, 120, 60], "900 K": [93, 330, 182, 88]}, "c": {"300 K": [336, 175, 184, 25], "600 K": [null, 425, 268, 55], "900 K": [-354, 256, 295, null]}}, "conductivity_over_relaxation_time_1e18_per_ohm_m_s": {"300 K": [0.083, 0.76, 4.2, 26], "600 K": [0.059, 0.55, 3.9, 25], "900 K": [0.13, 0.44, 3.5, 25]}, "conductivity_over_relaxation_time_by_axis_1e18_per_ohm_m_s": {"a": {"300 K": [0.12, 1.1, 6.2, 35], "600 K": [0.087, 0.81, 5.7, 35], "900 K": [0.16, 0.63, 5.1, 34]}, "c": {"300 K": [0.0019, 0.014, 0.19, 7.1], "600 K": [0.0034, 0.022, 0.33, 6.5], "900 K": [0.075, 0.045, 0.43, null]}}, "undoped_seebeck_coefficient_microvolt_per_K": {"300 K": -378, "600 K": -240, "900 K": -181}, "undoped_seebeck_coefficient_with_scattering_by_density_of_states_microvolt_per_K": {"300 K": -786, "600 K": -412, "900 K": -285}, "undoped_seebeck_coefficient_by_axis_microvolt_per_K": {"a": {"300 K": -190, "600 K": -141, "900 K": -119}, "c": {"300 K": -917, "600 K": -510, "900 K": -354}}, "undoped_conductivity_over_relaxation_time_1e18_per_ohm_m_s": {"300 K": 6.8e-05, "600 K": 0.019, "900 K": 0.16}, "undoped_conductivity_over_relaxation_time_by_axis_1e18_per_ohm_m_s": {"a": {"300 K": 7.6e-05, "600 K": 0.021, "900 K": 0.18}, "c": {"300 K": 5.3e-05, "600 K": 0.016, "900 K": 0.13}}, "undoped_carriers_of_each_sign_per_cm3": {"300 K": 220000000000000.0, "600 K": 8e+16, "900 K": 8.2e+17}, "fermi_level_below_the_valence_band_top_eV": {"300 K": [-0.05, 0.02, 0.15, 0.45], "600 K": [-0.16, -0.04, 0.13, 0.43], "900 K": [-0.28, -0.13, 0.08, 0.42]}, "conductivity_mass_in_electron_masses": {"300 K": [0.34, 0.37, 0.68, 1.1], "600 K": [0.49, 0.51, 0.72, 1.1], "900 K": [0.65, 0.66, 0.8, 1.1]}, "seebeck_mass_in_electron_masses": {"300 K": [0.37, 0.36, 0.38, 1.0], "600 K": [0.39, 0.39, 0.51, 1.0], "900 K": [0.49, 0.5, 0.61, 1.0]}, "highest_power_factor_over_relaxation_time_1e10_W_per_m_K2_s": {"300 K": 2.9, "600 K": 9.5, "900 K": 19}, "doping_at_that_power_factor_per_cm3": {"300 K": 4e+20, "600 K": 5e+20, "900 K": 8e+20}, "seebeck_coefficient_at_that_power_factor_microvolt_per_K": {"300 K": 51, "600 K": 81, "900 K": 95}, "with_a_coefficient_of_at_least_100_microvolt_per_K": {"highest_power_factor_over_relaxation_time_1e10_W_per_m_K2_s": {"300 K": 2.3, "600 K": 8.5, "900 K": 19}, "doping_at_that_power_factor_per_cm3": {"300 K": 1e+19, "600 K": 3e+20, "900 K": 7e+20}, "seebeck_coefficient_at_that_power_factor_microvolt_per_K": {"300 K": 175, "600 K": 100, "900 K": 102}}, "gap_of_these_bands_eV": 0.49}, "structure": {"cell": {"a": 4.513, "c": 55.361}, "sites": [["Cd", "3a", 0, 0, 0], ["Cd", "3a", 0, 0, 0.1949], ["Cd", "3a", 0, 0, 0.3898], ["Cd", "3a", 0, 0, 0.5974], ["Cd", "3a", 0, 0, 0.7923], ["Te", "3a", 0, 0, 0.1441], ["Te", "3a", 0, 0, 0.5466], ["Te", "3a", 0, 0, 0.7416], ["Te", "3a", 0, 0, 0.949], ["S", "3a", 0, 0, 0.3441]], "relaxed_in": "r²SCAN+rVV10", "starting_structure": "a calculated one from the Materials Project"}, "ground_state": {"method": "r²SCAN+rVV10", "program": "dft", "energy_above_hull_meV_per_atom": 31, "magnetic_order": "none"}, "notes_on_the_results": {"notes": ["The undoped crystal's own electrons and holes change the coefficient by 10 μV/K or more up to 10¹⁸ per cm³ at 600 K and up to 10¹⁹ at 900 K, and the second set's often at heavier doping and lower temperature too. Those values hang on the gap, and on giving electrons and holes the same relaxation time. r²SCAN usually makes a gap too narrow. HSE06 gives these bands a gap of 0.84 eV.", "The bands have a gap of 0.49 eV, against a gap of 0.75 eV without spin–orbit coupling.", "The sums count the calculated bands' states within 1.2 eV of the band edges, with BoltzTraP2's limit on the Fermi function's argument (fd._FD_XMAX) set to 60. For the second set, our script finds the mean squared velocity at each energy in bins of 0.005 meV, on up to eight randomly shifted k-meshes.", "BoltzTraP2 interpolated the bands from 151 k-points that symmetry leaves distinct, and misses further points near the edges by about 1 meV. The crystal's lattice planes lie up to 18.5 Å apart, so each k-point near a band edge was put on a line of 16 across the zone, at right angles to those planes. As a check, the sums were repeated with lines of half as many, and with a Fourier series that is smoother from one line to the next, each time with other random shifts. That changes the given tables of Seebeck coefficients and conductivities by 5% or less, with a coefficient's size taken as at least 86 μV/K and at most 500. Any that it changes by over 5%, or doesn't give, is null, as is an axis's coefficient wherever its conductivity is. So is any mass or power factor that rests on one, or itself changes by over 10%, or whose best doping isn't settled.", "The undoped values hang on the gap, and the coefficient above all on the assumption that electrons and holes have the same relaxation time. At 300 and 600 K they hold only for a perfect crystal, since a real one's defects can outnumber so few carriers.", "The values without an axis are for grains of all orientations side by side. It can conduct under 5% as well along c as it does at best, so the coefficient there is of little use, and a few carriers of the other sign can set it.", "The highest power factor is sought among the dopings of 10¹⁷ to 10²¹ per cm³ that give the coefficient the carriers' own sign, and leave the Fermi level within 0.5 eV of the gap. At 300, 600 and 900 K its coefficient is under 100 μV/K in size, so the carriers' own conduction of heat would leave a poor thermoelectric."]}, "run_times": {"this_property": ["r²SCAN single point, 2 runs (10 atoms): 10 s (25 k-points) and 14 s (128 k-points) on 4 vCPUs (AMD EPYC).", "r²SCAN single point with band energies (10 atoms, 100 k-points, bands at 58 k-points): 12 s on 16 vCPUs (AMD EPYC).", "r²SCAN single point with band energies (10 atoms, 100 k-points, bands at 3 k-points): 16 s on 4 vCPUs (AMD EPYC).", "r²SCAN+SOC single point with band energies, 4 runs (10 atoms, 100 k-points): from 17 s (bands at 3 k-points) to 29 s (bands at 33 k-points) on 16 vCPUs (AMD EPYC), summing to 94 s.", "r²SCAN+SOC single point with band energies (10 atoms, 100 k-points, bands at 111 k-points): 6.5 min on 16 vCPUs (Intel Xeon).", "BoltzTraP2, band interpolation and Boltzmann transport, 3 runs (10 atoms, 22 bands): from 39 s to 45 s (both of those: 151 irreducible k-points) on 4 vCPUs (AMD EPYC), summing to 2.1 min.", "Together these used 2.4 vCPU-hours."]}}